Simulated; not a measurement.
{"material": "amorphous SiO₂/largely crystalline HfO₂ with an oxide layer of 50% Ra and 50% Zr, at 10.9×10¹⁴ cations/cm²", "family": "thinner and thicker dipole layers between amorphous silica and largely crystalline hafnia", "design": {"dopant": "Ra", "codopant": "Zr", "share": 50, "cations": 12}, "added_cations_1e14_per_cm2": {"Ra": 5.44, "Zr": 5.44}, "method": "Learned potentials made this structure. NEP89 quenched the two films, and PET-MAD relaxed them, and then, with every mass set to 25 u, melted the middle of the stack at 5000 K, held it at 3200 K for 4.5 ps, cooled it to 1400 K in 9 ps and then to 100 K, and relaxed it. r²SCAN at 500 eV (PAW, Γ point, dipole correction) then relaxed it for up to 12 steps, towards 0.12 eV/Å. Atoms tagged 0 stayed where the potentials put them, and those tagged 2 moved as one body. The undoped stacks' and crystalline oxides' values were calculated beforehand in the DFT code, with the same PAW files. A threshold shift is the vacuum step of a blank, which is the same stack with a layer of HfO₂, less this stack's. The blank's layer has as many cations as this one. What HSE06 adds to the blank is taken from a blank with eight. No cell was tested for whether bonds still join the silica to the hafnia.", "check_against_measurements": "At this dose the method failed its check. With La, Al and Y, mean shifts from the blank were 0.37 V off, where predicting no shift gives 0.29, though the three came out in the measured order. From the stack with no layer, which wasn't the check's zero, they were 0.20 V off. The measured values were interpolated or scaled from other doses, and the other elements and quantities are unchecked at this one. No measured shift was compared for Ra. No measured shift was compared for Zr.", "limits": "There is no silicon channel, gate metal or fixed charge, and the layer was put at the interface by hand. The potentials have no explicit long-range electrostatics. PET-MAD's energies favour large dipoles more than r²SCAN's do, so it probably exaggerates differences between layers. The slab's free faces can set its gap. The melt's height is fixed by an assumed volume for each oxide, which the added thickness mostly repeats.", "note": "This is one small glass. Its step scatters from glass to glass by 0.6 to 1.2 V, depending on the layer, so only the mean of many is a prediction. A state's shares are as the DFT code divides it among the atoms, and another division would give other shares.", "zero_of_the_shifts": "The blank only adds HfO₂ to HfO₂, which should shift nothing, yet its vacuum step lies 0.41 ± 0.05 V from that of the stack with no layer, for an unknown cause. So the zero of these shifts is unsure by about that much, and those from the blank were mostly more negative than the measured ones.", "threshold_shift_of_all_cells_V": {"mean": -0.946, "standard_error": 0.072, "cells": 127, "mean_from_the_stack_with_no_layer": -0.534}, "r2SCAN": {"vacuum_step_hafnia_less_silica_eV": -1.268, "slab_gap_eV": 4.243, "highest_filled_state_shares": {"O": 0.91, "Si": 0.0, "Hf": 0.01, "Zr": 0.03, "Ra": 0.04}, "lowest_empty_state_shares": {"O": 0.4, "Si": 0.0, "Hf": 0.6, "Zr": 0.0, "Ra": 0.0}, "threshold_shift_V": -0.861, "largest_force_left_eV_per_angstrom": 0.116, "dopants": {"Ra": {"effective_coordination_number": 6.06, "oxygen_bond_angstrom": 2.822, "share_of_its_oxygens_on_Si": 0.42, "share_of_its_oxygens_on_Hf": 0.39}, "Zr": {"effective_coordination_number": 4.91, "oxygen_bond_angstrom": 2.065, "share_of_its_oxygens_on_Si": 0.48, "share_of_its_oxygens_on_Hf": 0.3}}, "Si_O_Si_bridges": 41, "oxygens_on_one_Si": 14, "O_O_bonds": 0}, "structure_from_the_learned_potentials": {"cell_angstrom": [10.5, 10.5, 31.0], "elements": "O Si O O O O O O O O O O O Si Si Si O O Si Si O O O O Si Si O Si Si O Si O Si O O O O Si O Si Si O O O Si O O O O O Si O O O O O O O Si O Si O Si O O Si Si Si Si O O O O Hf O O O Hf O O O Hf O O Hf O O Hf Hf O O Hf O O O O Hf O O O O Hf Hf O Hf O Hf Hf O Hf O O O Hf O O Hf O O Hf O O O Hf Hf O Hf O O O O Hf Hf O O Hf O O O O O Hf O O Zr Ra Ra Ra O O O O O Zr O Ra O Zr O O O O Ra O Zr O O Zr Ra Zr O O O O", "tags": "100110001110111100110010000011100110110001111101011010011110000111001100121121222111221122211111122121222221211212221121221121112212211221112221111111111111111111111111111111", "positions_angstrom": [[9.237, 6.942, 20.01], [8.002, 7.991, 6.005], [7.133, 3.147, 7.376], [7.957, 6.492, 9.478], [1.947, 6.452, 10.655], [8.863, 3.274, 5.468], [6.727, 7.056, 5.618], [1.797, 2.548, 8.455], [9.636, 7.411, 12.14], [2.207, 1.762, 20.096], [4.348, 5.851, 12.802], [3.029, 1.208, 6.541], [4.136, 1.219, 16.969], [6.635, 0.938, 10.866], [1.876, 2.668, 11.531], [6.223, 8.629, 13.531], [7.755, 9.486, 5.343], [6.931, 1.698, 5.119], [5.712, 6.198, 12.016], [2.376, 7.938, 11.111], [6.109, 5.636, 7.751], [7.339, 0.576, 7.479], [8.985, 3.53, 11.503], [2.779, 5.827, 8.356], [5.842, 5.8, 6.164], [6.678, 1.872, 8.246], [9.803, 2.257, 7.924], [6.895, 0.259, 5.92], [4.831, 9.149, 9.451], [3.582, 6.954, 15.073], [3.085, 6.541, 13.599], [10.271, 7.116, 8.136], [10.006, 3.238, 6.605], [1.12, 8.876, 10.853], [6.959, 5.411, 12.67], [5.298, 10.439, 5.923], [5.614, 5.782, 10.442], [6.841, 0.986, 13.67], [10.113, 4.796, 7.051], [2.876, 5.554, 6.757], [8.895, 7.682, 8.794], [6.776, 2.162, 9.807], [8.253, 1.763, 13.828], [5.745, 10.243, 10.233], [5.717, 1.039, 16.527], [2.912, 1.532, 11.804], [8.03, 8.326, 7.589], [2.524, 3.97, 10.746], [1.516, 6.285, 6.172], [2.657, 7.891, 12.728], [10.07, 8.824, 11.384], [4.183, 9.732, 8.088], [6.013, 1.374, 12.313], [0.881, 2.665, 5.956], [4.234, 6.1, 6.033], [9.221, 8.758, 9.963], [6.081, 7.8, 12.137], [3.677, 8.559, 10.411], [1.996, 5.155, 9.715], [3.01, 3.944, 6.563], [10.464, 6.344, 6.712], [6.355, 4.455, 5.348], [4.367, 0.51, 7.126], [0.489, 4.49, 9.411], [0.53, 2.087, 10.545], [6.327, 6.434, 9.138], [2.219, 2.569, 6.875], [7.271, 3.165, 5.763], [0.364, 2.854, 9.107], [5.764, 7.925, 8.99], [9.401, 7.14, 5.706], [5.075, 1.674, 8.029], [2.21, 7.114, 20.252], [9.145, 10.06, 25.453], [2.143, 9.598, 19.931], [0.534, 1.958, 22.195], [5.644, 8.596, 24.06], [9.058, 6.111, 21.799], [2.144, 0.819, 23.873], [2.145, 3.344, 24.061], [7.395, 0.853, 25.829], [0.31, 8.454, 20.113], [0.112, 4.79, 21.498], [0.303, 5.51, 16.361], [7.394, 7.478, 24.35], [3.893, 6.104, 25.821], [9.468, 9.9, 19.746], [3.989, 3.036, 20.247], [2.145, 10.061, 25.454], [3.896, 8.912, 25.881], [9.143, 0.813, 23.87], [5.701, 0.634, 21.735], [7.327, 10.039, 21.414], [5.394, 6.795, 17.219], [8.317, 6.54, 17.036], [7.382, 7.248, 22.235], [7.338, 3.298, 20.399], [3.895, 0.854, 25.825], [2.145, 8.594, 24.062], [0.356, 7.584, 18.262], [5.645, 6.07, 23.868], [1.933, 5.93, 21.818], [3.894, 2.229, 24.354], [9.144, 3.339, 24.065], [5.645, 4.813, 25.45], [7.392, 3.663, 25.88], [3.893, 7.48, 24.351], [0.63, 3.136, 20.501], [7.394, 8.912, 25.876], [3.802, 8.42, 20.666], [3.919, 1.958, 22.138], [0.396, 3.66, 25.88], [7.357, 1.99, 22.186], [5.646, 10.062, 25.453], [9.146, 8.591, 24.062], [0.392, 6.102, 25.83], [9.108, 0.51, 21.582], [5.385, 7.252, 20.241], [9.148, 6.063, 23.869], [2.111, 0.514, 21.764], [2.139, 6.068, 23.871], [3.895, 3.663, 25.879], [3.546, 3.562, 18.397], [3.161, 10.348, 18.203], [0.394, 7.474, 24.355], [5.411, 4.423, 20.605], [5.802, 6.034, 21.758], [3.857, 6.903, 22.24], [0.395, 8.91, 25.881], [7.394, 6.104, 25.821], [5.771, 1.902, 20.114], [2.144, 4.812, 25.453], [7.393, 2.226, 24.355], [0.348, 7.279, 22.148], [2.501, 4.238, 20.982], [0.395, 2.226, 24.354], [5.644, 3.346, 24.059], [4.71, 9.84, 19.498], [8.229, 4.365, 18.94], [0.388, 9.932, 21.827], [5.647, 0.82, 23.872], [9.145, 4.811, 25.453], [0.392, 0.851, 25.825], [9.206, 2.161, 20.285], [2.022, 2.758, 17.25], [9.274, 1.248, 17.451], [2.713, 0.288, 13.891], [7.164, 8.486, 18.869], [0.646, 3.756, 18.563], [2.601, 3.825, 15.7], [1.779, 5.636, 13.683], [6.7, 7.646, 14.742], [7.585, 4.746, 21.757], [9.692, 5.778, 18.111], [3.296, 8.855, 17.02], [6.542, 4.697, 16.097], [0.916, 2.852, 12.904], [0.765, 4.213, 14.761], [8.19, 0.645, 11.129], [5.802, 1.323, 14.88], [0.296, 2.65, 15.943], [4.813, 9.218, 14.05], [9.654, 7.637, 14.951], [1.548, 0.803, 17.498], [4.989, 8.223, 15.98], [6.066, 9.942, 16.725], [7.252, 9.894, 13.528], [9.488, 1.682, 12.186], [2.744, 6.159, 17.626], [8.86, 5.359, 12.128], [6.746, 2.072, 17.184], [10.118, 10.104, 12.414], [3.9, 9.856, 22.046], [9.478, 5.094, 13.934]]}, "structure_after_r2SCAN": {"cell_angstrom": [10.5, 10.5, 31.0], "elements": "O Si O O O O O O O O O O O Si Si Si O O Si Si O O O O Si Si O Si Si O Si O Si O O O O Si O Si Si O O O Si O O O O O Si O O O O O O O Si O Si O Si O O Si Si Si Si O O O O Hf O O O Hf O O O Hf O O Hf O O Hf Hf O O Hf O O O O Hf O O O O Hf Hf O Hf O Hf Hf O Hf O O O Hf O O Hf O O Hf O O O Hf Hf O Hf O O O O Hf Hf O O Hf O O O O O Hf O O Zr Ra Ra Ra O O O O O Zr O Ra O Zr O O O O Ra O Zr O O Zr Ra Zr O O O O", "tags": "100110001110111100110010000011100110110001111101011010011110000111001100121121222111221122211111122121222221211212221121221121112212211221112221111111111111111111111111111111", "positions_angstrom": [[9.624, 6.403, 19.828], [8.002, 7.991, 6.005], [7.133, 3.147, 7.376], [7.976, 6.464, 9.425], [2.167, 6.298, 10.733], [8.863, 3.274, 5.468], [6.727, 7.056, 5.618], [1.797, 2.548, 8.455], [9.806, 7.212, 12.082], [2.689, 1.034, 19.866], [4.568, 5.888, 12.857], [3.029, 1.208, 6.541], [4.528, 0.733, 16.954], [6.724, 0.87, 10.832], [2.064, 2.425, 11.308], [6.631, 8.394, 13.486], [7.755, 9.486, 5.343], [6.931, 1.698, 5.119], [5.927, 6.059, 12.0], [2.464, 7.837, 11.107], [6.109, 5.636, 7.751], [7.339, 0.576, 7.479], [9.213, 3.37, 11.391], [2.779, 5.827, 8.356], [5.842, 5.8, 6.164], [6.678, 1.872, 8.246], [9.803, 2.257, 7.924], [6.895, 0.259, 5.92], [4.859, 9.126, 9.435], [3.581, 7.01, 15.088], [3.237, 6.503, 13.602], [10.271, 7.116, 8.136], [10.006, 3.238, 6.605], [1.167, 8.662, 10.716], [7.11, 5.124, 12.591], [5.298, 10.439, 5.923], [5.675, 5.693, 10.429], [7.061, 0.787, 13.609], [10.113, 4.796, 7.051], [2.876, 5.554, 6.757], [8.895, 7.682, 8.794], [6.799, 2.132, 9.81], [8.409, 1.669, 13.731], [5.824, 10.195, 10.179], [6.109, 0.65, 16.482], [3.12, 1.28, 11.382], [8.03, 8.326, 7.589], [2.647, 3.813, 10.624], [1.516, 6.285, 6.172], [2.709, 7.826, 12.731], [10.159, 8.65, 11.347], [4.183, 9.732, 8.088], [6.121, 1.2, 12.32], [0.881, 2.665, 5.956], [4.234, 6.1, 6.033], [9.218, 8.708, 9.992], [6.478, 7.606, 12.058], [3.748, 8.539, 10.445], [2.08, 5.067, 9.715], [3.01, 3.944, 6.563], [10.464, 6.344, 6.712], [6.355, 4.455, 5.348], [4.367, 0.51, 7.126], [0.528, 4.465, 9.464], [0.622, 1.922, 10.44], [6.352, 6.406, 9.142], [2.219, 2.569, 6.875], [7.271, 3.165, 5.763], [0.358, 2.834, 9.114], [5.76, 7.883, 8.974], [9.401, 7.14, 5.706], [5.075, 1.674, 8.029], [2.622, 6.444, 20.038], [9.55, 9.355, 25.232], [2.546, 8.956, 19.834], [0.965, 1.292, 21.976], [6.05, 7.892, 23.839], [9.469, 5.464, 21.568], [2.55, 0.115, 23.652], [2.55, 2.64, 23.841], [7.8, 0.149, 25.608], [0.7, 7.835, 19.883], [0.511, 4.18, 21.111], [0.694, 4.871, 16.276], [7.799, 6.773, 24.129], [4.298, 5.399, 25.6], [9.904, 9.32, 19.512], [4.415, 2.425, 20.042], [2.55, 9.357, 25.234], [4.301, 8.207, 25.66], [9.548, 0.109, 23.649], [6.042, -0.068, 21.44], [7.741, 9.394, 21.209], [5.777, 6.187, 16.728], [8.774, 6.05, 16.922], [7.804, 6.599, 22.027], [7.767, 2.661, 20.216], [4.3, 0.149, 25.604], [2.55, 7.89, 23.842], [0.804, 7.017, 18.058], [6.05, 5.366, 23.647], [2.337, 5.264, 21.583], [4.3, 1.524, 24.133], [9.55, 2.635, 23.844], [6.05, 4.108, 25.229], [7.797, 2.959, 25.659], [4.298, 6.776, 24.131], [1.069, 2.456, 20.272], [7.799, 8.207, 25.656], [4.212, 7.766, 20.47], [4.331, 1.254, 21.922], [0.801, 2.956, 25.659], [7.781, 1.338, 21.967], [6.051, 9.358, 25.232], [9.551, 7.886, 23.841], [0.797, 5.397, 25.609], [9.499, -0.136, 21.362], [5.814, 6.658, 20.024], [9.553, 5.359, 23.648], [2.516, -0.197, 21.579], [2.544, 5.364, 23.65], [4.3, 2.958, 25.658], [3.849, 2.988, 18.259], [3.555, 9.921, 18.247], [0.799, 6.77, 24.134], [5.816, 3.822, 20.399], [6.217, 5.418, 21.525], [4.267, 6.236, 22.016], [0.8, 8.206, 25.66], [7.799, 5.4, 25.6], [6.195, 1.334, 19.908], [2.549, 4.108, 25.232], [7.799, 1.522, 24.134], [0.758, 6.588, 21.97], [2.898, 3.509, 20.882], [0.8, 1.521, 24.133], [6.05, 2.641, 23.838], [5.165, 9.475, 19.678], [8.747, 3.765, 18.822], [0.759, 9.264, 21.656], [6.052, 0.115, 23.652], [9.55, 4.107, 25.232], [0.798, 0.147, 25.604], [9.624, 1.528, 20.098], [2.462, 2.129, 16.969], [9.66, 0.89, 17.356], [3.374, 0.284, 13.639], [7.586, 8.01, 18.698], [1.052, 2.924, 18.332], [3.02, 3.274, 15.422], [2.029, 5.459, 13.704], [7.168, 7.408, 14.645], [7.99, 4.111, 21.563], [10.07, 5.212, 17.987], [4.02, 8.226, 17.493], [7.17, 4.326, 15.557], [1.22, 2.562, 12.745], [1.167, 3.767, 14.617], [8.287, 0.604, 11.055], [6.027, 1.024, 14.842], [0.754, 2.082, 15.642], [5.172, 8.862, 14.0], [10.315, 7.197, 14.988], [1.995, 0.148, 17.24], [5.345, 7.846, 15.896], [6.511, 9.569, 16.624], [7.539, 9.74, 13.415], [9.681, 1.49, 12.124], [3.227, 5.557, 17.426], [9.068, 5.157, 12.111], [7.145, 1.698, 17.084], [10.234, 9.954, 12.328], [4.231, 9.083, 21.977], [9.75, 4.754, 13.861]]}, "run_times": ["melt and quench of 2 cells with the learned potential PET-MAD, 64 runs (174 atoms): 2,303 to 6,166 s each on 4 vCPUs (AMD EPYC, Intel Xeon).", "r²SCAN relaxation, 127 runs (174 atoms): 258 to 2,136 s each on 16 vCPUs (AMD EPYC, Intel Xeon).", "HSE06 single point, 4 runs (174 atoms): 678 to 1,135 s each on 16 vCPUs (AMD EPYC)."]}